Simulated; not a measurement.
{"formula": "BaSbO2Cl", "space_group": "Cmcm", "property": "point defect", "of": {"defect": "Sb vacancy"}, "method": {"name": "HSE06 supercell at one k-point, with the atoms held where r²SCAN left them after a search in PBEsol, and corrected for its size", "program": "VASP 6.6.1, with our DFT code for the band gap and the permittivities, and pydefect 0.10.1 for the correction", "known_error": "This sort of defect wasn't checked systematically, but donors' levels deeper than 0.1 eV were 0.3 eV from measured ones on average, and anion vacancies' 0.5 eV; it binds localised holes less deeply than our study in r²SCAN, by up to 2 eV in the widest gaps."}, "notes": ["Charges from +1 to −3 were calculated, in a supercell of 60 atoms whose images lie 11.1 Å apart. There, at one mean-value k-point, away from Γ, VASP relaxed 30 defect structures with PBEsol, and then, with r²SCAN, the best at each charge that the defect held. A relaxation stops, often at its first step in the second functional, once it is predicted to gain under 4 meV more in the first or 8 meV in the second, and that gain is counted. One that runs out of steps may have up to 50 meV left. The size correction (after Kumagai and Oba) uses a static permittivity of 9.1 to 12.3 by axis.", "At a charge of −1 or above, the vacancy's holes can bond the anions around it in many ways. So further starting structures brought those anions together, or moved one towards the empty site. The most promising new structures, if any, were also relaxed in r²SCAN, and count where it finds them clearly lower. A still lower one isn't ruled out.", "Each charge's spin was chosen at a k-point that splits degenerate levels, and in PBEsol unless another came close there, so a higher one may be the true one. Only the nearest neighbours are listed, so longer bonds may be left out.", "The remaining notes are on the crystal's structure and ground state.", "The gap in r²SCAN is typically 20 to 30% too narrow, by our tests."], "caution": "Some of these results are doubtful; see the notes after them.", "values": {"host_band_gap_eV": 3.98, "stable_charges": null, "transition_levels": [{"charges": "+1/0", "above_valence_band_eV": null, "below_conduction_band_eV": null}, {"charges": "0/-1", "above_valence_band_eV": null, "below_conduction_band_eV": null}, {"charges": "-1/-2", "above_valence_band_eV": null, "below_conduction_band_eV": null}, {"charges": "-2/-3", "above_valence_band_eV": 1.97, "below_conduction_band_eV": 2.01}]}, "structure": {"cell": {"a": 5.88, "b": 12.924, "c": 5.544}, "sites": [["Ba", "4c", 0, 0.1278, 0.25], ["Sb", "4c", 0, 0.4311, 0.25], ["O", "8e", 0.2837, 0, 0], ["Cl", "4c", 0, 0.7518, 0.25]], "relaxed_in": "r²SCAN", "starting_structure": "a measured one from the Crystallography Open Database"}, "ground_state": {"method": "r²SCAN", "program": "our DFT code", "energy_above_hull_meV_per_atom": 0, "magnetic_order": "none"}, "notes_on_the_results": {"notes": ["VASP then ran HSE06 on six of the defect's structures and on the perfect cell, with the atoms held. Those are the states that were stable in r²SCAN or might become so, and the hybrid hasn't tested any other charge. The valence-band top is the perfect cell's highest level, moved by r²SCAN's step from its k-point to the true top, and the gap of 4.0 eV is HSE06's by our DFT code. These values leave out spin–orbit coupling, which narrows the ground state's gap by 0.02 eV.", "The study in r²SCAN has these doubts. At a charge of −1 the second hole comes out 1.23 eV less deep than the first, but from plain r²SCAN, which tends to spread such carriers. So that charge may well lie lower, and its energy and levels aren't settled. That charge may be the lowest in mid-gap, so the energy there isn't settled. By this method a hole also traps itself in the perfect crystal, by 0.46 eV, so no more than the rest of its depth binds it to the defect. Whether a charge more positive than −1 is stable isn't known, since that turns on an energy that this method can't give. The hybrid ran only on its structures, so a level beside a charge of −1 isn't settled here either.", "As the Fermi level rises through the gap, the defect's charge seems to go from +1 to 0, then −1, then −2, then −3. (+1/0) isn't settled, and came out 0.90 eV above the valence-band top and 3.09 eV below the conduction-band bottom. (0/−1) isn't settled, and came out 1.29 eV above the valence-band top and 2.69 eV below the conduction-band bottom. (−1/−2) isn't settled, and came out 1.52 eV above the valence-band top and 2.46 eV below the conduction-band bottom. (−2/−3) lies 1.97 eV above the valence-band top and 2.01 eV below the conduction-band bottom.", "Counting from the valence-band top, the study from r²SCAN's energies, in the same gap, has (+1/0) at 0.76 eV; (0/−1) at 1.16 eV; (−1/−2) unsettled at 1.17 eV; (−2/−3) at 2.39 eV. That study's energy at a charge of −2 isn't plain r²SCAN's, whose self-interaction tends to spread a carrier. The trapped hole's energy is taken from its orbital, as calculated in the same structure without that carrier. Not all of that study's levels are settled.", "At a charge of −3, its 4 nearest O (at first 2.08 Å away) move about 0.3 Å outwards. At a charge of −2, with one unpaired electron and 71% of the atoms' spin on one Sb and two O, its 4 nearest O (at first 2.08 Å away) move about 0.3 Å outwards. At a charge of −1, with two unpaired electrons and 73% of the atoms' spin on two Sb and four O, its 4 nearest O (at first 2.08 Å away) move about 0.3 Å outwards. At a charge of 0, with one unpaired electron and 75% of the atoms' spin on one Sb and two O, one Sb atom nearby moves 1.1 Å, and then has 4 O at 1.86 to 1.99 Å. At a charge of +1, one Sb atom nearby moves 1.1 Å, and then has 4 O at 1.86 to 2.01 Å, while one other Sb atom moves 1.1 Å.", "With self-interaction taken out, the study in r²SCAN traps a hole 2.39 eV from the valence-band top, at a charge of −2. Methods can differ by half an eV or more on such a carrier, even on one structure.", "HSE06 often makes so wide a gap too narrow, by a few tenths of an eV or, in the widest, by over 2 eV, so levels may lie further from one edge or both than is given, and one just inside the true gap may be missed."]}, "run_times": {"this_property": ["Our DFT code, r²SCAN single point (10 atoms, 48 k-points): 7 s on 4 vCPUs (AMD EPYC).", "Our DFT code, HSE06 single point with band energies (10 atoms, 36 k-points, bands at 3 k-points): 43 s on 16 vCPUs (AMD EPYC).", "Our DFT code, r²SCAN single point with band energies (10 atoms, 90 k-points, bands at 4 k-points): 10 s on 4 vCPUs (AMD EPYC).", "Our DFT code, r²SCAN DFPT Γ-point phonons, permittivity and Born charges with their ground state (10 atoms, 48 k-points, further k-points of its own for the field's response): 26 s on 16 vCPUs (AMD EPYC).", "pydefect, finite-size charge corrections, 41 runs: 2 to 6 s each on 4 vCPUs, summing to 1.9 min.", "Its runs, timed or not, include those on the perfect crystal, and the semilocal search for the defect's structures."]}}